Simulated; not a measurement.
{"material": "amorphous Al₀.₆Zr₀.₄O₁.₇ on Si", "family": "amorphous insulators on silicon, germanium and other cubic channels", "design": {"channel": "Si", "host": "Al", "guest": "Zr", "share": 0.4, "nitrogen": 0}, "what": "one periodic stack of amorphous Al₀.₆Zr₀.₄O₁.₇ and Si(001), with two interfaces", "formula": "Al28Zr19O96Si88", "method": "A stack is periodic, with two abrupt interfaces on Si(001), and has no native oxide, interlayer, hydrogen or fixed charge. The insulator has just enough extra anions to take the electrons of the faces' cut bonds. The insulator was melted and quenched between the faces by the learned potential PET-MAD, with every mass set to 25 u, under restraints that keep the channel whole, its back bonds free of anions, the anions apart and the film unpolarised. Then r²SCAN relaxed it for up to about eight steps at one k-point, with the channel's inner planes held, and lined up the two sides by the potentials at their atoms. The insulator's edges are medians over 6 cells of the glass alone, which PET-MAD quenched and r²SCAN relaxed. They are from PBE0 with 1/ε∞ of exact exchange, in one snapshot of PET-MAD's zero-point and 300 K vibrations. The channel's edges are HSE06's at r²SCAN's lattice, with the valence edge raised as spin–orbit coupling raises r²SCAN's. The code is our DFT code, but for the channel's lattice and spin–orbit shift and the glass's ε∞, which are VASP's.", "check_against_measurements": {"summary": "This method failed its check, against internal photoemission from one group on 12 channels and photoemission from seven groups on silicon. Between channels, a change in the insulator's conduction edge over the channel's valence edge was 0.68 eV off (root mean square), where 0.5 was allowed and predicting no change gives 0.70. A change of insulator was 0.69 eV off for electrons, against 0.64, and 0.87 for holes, against 0.92. Without silica, both were about twice as far off as predicting no change. Against internal photoemission, the conduction edges of insulators other than silica lay 0.5 eV too low on silicon, on average, and 0.5 eV too high on germanium. Barriers for holes were 0.7 eV too high on average, and Al₂O₃'s and HfO₂'s on silicon 0.9 to 2.3 eV too high. Nine of the alloy channels weren't compared, SiGe among them. The channel's gap, which the barrier for electrons subtracts, is unchecked, as are the density, the permittivity and the bonds.", "properties": {}}, "caveats": ["The potential feels no long-range field, and it sets where the ions near the interface end up, and so the interface's dipole. Melting eight pairs again in r²SCAN moved their mean barriers by up to 0.7 eV, and the standard errors leave that out.", "A stack has a gap if r²SCAN gives it over 0.3 eV at its one k-point. The others are averaged in, and the mean is unsound if they are the majority.", "By our own rule, a cell is partly crystallised if its cations' strongest Bragg peak is over half a perfect crystal's. Glassy ones have 0.15 to 0.4 of it, and some lie between.", "The hybrid's gaps of these glasses can miss those of real films by about 2 eV either way. Silica's is 9.9 eV against a measured 8.9 (Afanas'ev and Stesmans, 2000)."], "why_null": "On silicon, melts by this potential put the conduction edges of Al₂O₃, AlN and ZrO₂ 0.9 to 1.7 eV below those from internal photoemission, so such melts' barriers are left null where the cations are mostly Al or mostly Zr.", "against_photoemission": "This very pair wasn't compared. In the check's Al₂O₃ on Si, the insulator's conduction edge over the channel's valence edge is 1.37 eV below the median of 4 series of measurements (whose values span 0.6 eV), and the barrier for holes is 1.87 eV above the median of 6 series of measurements (whose values span 1.0 eV). This design may miss by another amount.", "this_stack": {"electron_barrier_ev": null, "hole_barrier_ev": null, "r2scan_gap_at_one_k_point_ev": 1.191}, "mean_of_all_stacks": {"electron_barrier_ev": null, "hole_barrier_ev": null, "percent_with_a_gap": 100.0}, "partly_crystallised": false, "strongest_bragg_peak_of_the_cations": 0.182, "mean_atom_of_the_channel_faces": {"bonds_to_insulator_anions": 2.0, "bonds_to_insulator_cations": 0.0, "bonds_along_the_face": 0.0, "share_with_under_four_bonds": 0.0}, "largest_force_left_ev_angstrom": 0.142, "quench_ps": 14.4, "structure_from_learned_potential": {"lattice_angstrom": [[10.88, 0.0, 0.0], [0.0, 10.88, 0.0], [0.0, 0.0, 30.944]], "sites_fractional": [["Si", 0.9764, 0.9723, 0.4448], ["Si", 0.2622, 0.2675, 0.4431], ["Si", 0.0156, 0.5253, 0.4351], ["Si", 0.2234, 0.726, 0.435], ["Si", 0.5186, 0.0246, 0.439], ["Si", 0.7204, 0.2383, 0.4419], ["Si", 0.4764, 0.4695, 0.446], ["Si", 0.7609, 0.7735, 0.4394], ["Si", 0.1277, 0.3772, 0.3961], ["Si", 0.371, 0.129, 0.3971], ["Si", 0.1187, 0.8763, 0.3957], ["Si", 0.377, 0.6178, 0.3985], ["Si", 0.6178, 0.3757, 0.3964], ["Si", 0.8758, 0.1289, 0.4021], ["Si", 0.6236, 0.8808, 0.395], ["Si", 0.869, 0.6311, 0.3946], ["Si", 0.9999, 0.2489, 0.3542], ["Si", 0.2489, 0.001, 0.353], ["Si", 0.9969, 0.7517, 0.3507], ["Si", 0.2529, 0.499, 0.3516], ["Si", 0.4969, 0.2494, 0.3516], ["Si", 0.7536, 0.0052, 0.3529], ["Si", 0.4995, 0.7482, 0.3535], ["Si", 0.7468, 0.4997, 0.3526], ["Si", 0.125, 0.125, 0.3076], ["Si", 0.375, 0.375, 0.3076], ["Si", 0.125, 0.625, 0.3076], ["Si", 0.375, 0.875, 0.3076], ["Si", 0.625, 0.125, 0.3076], ["Si", 0.875, 0.375, 0.3076], ["Si", 0.625, 0.625, 0.3076], ["Si", 0.875, 0.875, 0.3076], ["Si", 0.0, 0.0, 0.2637], ["Si", 0.25, 0.25, 0.2637], ["Si", 0.0, 0.5, 0.2637], ["Si", 0.25, 0.75, 0.2637], ["Si", 0.5, 0.0, 0.2637], ["Si", 0.75, 0.25, 0.2637], ["Si", 0.5, 0.5, 0.2637], ["Si", 0.75, 0.75, 0.2637], ["Si", 0.125, 0.375, 0.2197], ["Si", 0.375, 0.125, 0.2197], ["Si", 0.125, 0.875, 0.2197], ["Si", 0.375, 0.625, 0.2197], ["Si", 0.625, 0.375, 0.2197], ["Si", 0.875, 0.125, 0.2197], ["Si", 0.625, 0.875, 0.2197], ["Si", 0.875, 0.625, 0.2197], ["Si", 0.0, 0.25, 0.1758], ["Si", 0.25, 0.0, 0.1758], ["Si", 0.0, 0.75, 0.1758], ["Si", 0.25, 0.5, 0.1758], ["Si", 0.5, 0.25, 0.1758], ["Si", 0.75, 0.0, 0.1758], ["Si", 0.5, 0.75, 0.1758], ["Si", 0.75, 0.5, 0.1758], ["Si", 0.125, 0.125, 0.1318], ["Si", 0.375, 0.375, 0.1318], ["Si", 0.125, 0.625, 0.1318], ["Si", 0.375, 0.875, 0.1318], ["Si", 0.625, 0.125, 0.1318], ["Si", 0.875, 0.375, 0.1318], ["Si", 0.625, 0.625, 0.1318], ["Si", 0.875, 0.875, 0.1318], ["Si", 0.0035, 0.9985, 0.0865], ["Si", 0.2516, 0.247, 0.0871], ["Si", 0.9972, 0.5009, 0.0905], ["Si", 0.2528, 0.7471, 0.0868], ["Si", 0.5073, 0.9938, 0.0875], ["Si", 0.7498, 0.2524, 0.0879], ["Si", 0.5006, 0.4975, 0.087], ["Si", 0.752, 0.7513, 0.0867], ["Si", 0.1136, 0.3715, 0.0475], ["Si", 0.3816, 0.1192, 0.045], ["Si", 0.1326, 0.8762, 0.0419], ["Si", 0.3782, 0.6186, 0.0417], ["Si", 0.6261, 0.3766, 0.0422], ["Si", 0.8775, 0.1284, 0.0447], ["Si", 0.6348, 0.8734, 0.0395], ["Si", 0.8813, 0.6267, 0.0449], ["Si", 0.9723, 0.2746, 0.999], ["Si", 0.2864, 0.9753, 0.9988], ["Si", 0.027, 0.7281, 0.0007], ["Si", 0.2188, 0.509, 0.0052], ["Si", 0.5259, 0.2203, 0.0015], ["Si", 0.7454, 0.0273, 0.9974], ["Si", 0.4903, 0.76, 0.9976], ["Si", 0.7711, 0.4911, 0.001], ["O", 0.528, 0.1692, 0.8262], ["O", 0.4056, 0.2167, 0.6527], ["O", 0.7372, 0.4884, 0.6378], ["O", 0.011, 0.2357, 0.9489], ["O", 0.1982, 0.1997, 0.4838], ["O", 0.5422, 0.7078, 0.9532], ["O", 0.6728, 0.4909, 0.8831], ["O", 0.0385, 0.7177, 0.8511], ["O", 0.8589, 0.9892, 0.8508], ["O", 0.6255, 0.1248, 0.4505], ["O", 0.0279, 0.2112, 0.8672], ["Zr", 0.019, 0.1293, 0.6346], ["Zr", 0.0018, 0.4254, 0.6492], ["O", 0.3654, 0.3833, 0.5956], ["O", 0.4972, 0.4171, 0.7482], ["Zr", 0.5573, 0.7829, 0.6265], ["O", 0.2025, 0.0051, 0.6431], ["Al", 0.8267, 0.1263, 0.8197], ["O", 0.7528, 0.7174, 0.6306], ["Zr", 0.4537, 0.5376, 0.5646], ["O", 0.9628, 0.5126, 0.909], ["O", 0.7386, 0.5355, 0.7301], ["O", 0.711, 0.3469, 0.7907], ["O", 0.2307, 0.7949, 0.794], ["O", 0.8883, 0.0628, 0.5905], ["Zr", 0.634, 0.3334, 0.8469], ["O", 0.9397, 0.4624, 0.4728], ["Al", 0.9, 0.5633, 0.735], ["O", 0.5216, 0.9007, 0.8046], ["O", 0.0948, 0.7782, 0.545], ["O", 0.1966, 0.7436, 0.6275], ["O", 0.6123, 0.6581, 0.5672], ["Al", 0.2309, 0.9593, 0.9011], ["Al", 0.8097, 0.5666, 0.905], ["O", 0.2627, 0.2893, 0.8957], ["O", 0.4341, 0.6318, 0.6223], ["O", 0.4603, 0.1659, 0.7331], ["O", 0.7315, 0.3038, 0.4888], ["O", 0.2588, 0.797, 0.8925], ["O", 0.5746, 0.8954, 0.5647], ["Zr", 0.3442, 0.202, 0.8438], ["Al", 0.371, 0.5201, 0.8662], ["O", 0.0664, 0.4658, 0.5505], ["O", 0.5602, 0.3751, 0.5614], ["O", 0.8755, 0.6873, 0.6967], ["O", 0.2262, 0.4146, 0.964], ["O", 0.1882, 0.5111, 0.6359], ["O", 0.1999, 0.5347, 0.8843], ["O", 0.7701, 0.7903, 0.7797], ["Al", 0.1214, 0.859, 0.6552], ["O", 0.312, 0.5803, 0.8159], ["Al", 0.1603, 0.886, 0.7547], ["Al", 0.9342, 0.7985, 0.7367], ["O", 0.6372, 0.318, 0.693], ["O", 0.9824, 0.1013, 0.6942], ["O", 0.7996, 0.7069, 0.8767], ["Al", 0.5574, 0.5924, 0.9145], ["O", 0.1289, 0.0858, 0.5691], ["O", 0.4377, 0.9113, 0.6418], ["Al", 0.2764, 0.3617, 0.6428], ["O", 0.966, 0.4414, 0.7091], ["Zr", 0.1221, 0.5773, 0.8099], ["Al", 0.7234, 0.3239, 0.6435], ["Zr", 0.8774, 0.806, 0.8333], ["O", 0.3196, 0.0261, 0.8607], ["O", 0.2846, 0.7934, 0.476], ["Zr", 0.1123, 0.6927, 0.9087], ["Al", 0.4653, 0.3062, 0.7029], ["Al", 0.3546, 0.3584, 0.9366], ["O", 0.0875, 0.8158, 0.7086], ["O", 0.9891, 0.7645, 0.9518], ["O", 0.8767, 0.8628, 0.455], ["O", 0.8462, 0.7359, 0.5559], ["O", 0.481, 0.6803, 0.7766], ["Al", 0.0803, 0.151, 0.5179], ["Al", 0.7315, 0.6133, 0.6768], ["Zr", 0.5652, 0.0645, 0.7748], ["Al", 0.9088, 0.0455, 0.7419], ["O", 0.8685, 0.3804, 0.9897], ["O", 0.8832, 0.2819, 0.6375], ["Al", 0.6658, 0.4158, 0.5204], ["O", 0.4628, 0.2624, 0.957], ["O", 0.9616, 0.2465, 0.5288], ["Zr", 0.1107, 0.612, 0.5793], ["Al", 0.8345, 0.8462, 0.6567], ["O", 0.6386, 0.2112, 0.6115], ["Al", 0.7976, 0.5987, 0.5891], ["O", 0.4704, 0.9831, 0.486], ["O", 0.1319, 0.2816, 0.6414], ["O", 0.3844, 0.8641, 0.9899], ["O", 0.1198, 0.6257, 0.4524], ["O", 0.9512, 0.1676, 0.7844], ["O", 0.5357, 0.9445, 0.7224], ["Al", 0.6553, 0.4042, 0.7429], ["Zr", 0.3875, 0.7786, 0.828], ["O", 0.3158, 0.905, 0.5566], ["Zr", 0.9388, 0.0781, 0.9063], ["O", 0.0552, 0.4099, 0.8287], ["O", 0.2953, 0.6303, 0.5482], ["O", 0.7697, 0.2128, 0.8633], ["O", 0.7067, 0.9374, 0.6359], ["Al", 0.2513, 0.7802, 0.529], ["O", 0.542, 0.5041, 0.4936], ["O", 0.4457, 0.3792, 0.8479], ["O", 0.252, 0.026, 0.952], ["O", 0.1726, 0.5196, 0.7535], ["O", 0.3442, 0.4134, 0.691], ["O", 0.0685, 0.9631, 0.8999], ["Zr", 0.7089, 0.0461, 0.5867], ["Al", 0.9379, 0.4011, 0.5241], ["Zr", 0.3878, 0.0305, 0.6894], ["O", 0.1367, 0.6248, 0.9841], ["O", 0.8444, 0.9138, 0.709], ["O", 0.9985, 0.921, 0.7723], ["O", 0.9527, 0.5778, 0.6147], ["O", 0.9766, 0.8789, 0.6276], ["O", 0.7985, 0.4741, 0.5482], ["O", 0.2188, 0.2256, 0.8009], ["Al", 0.0652, 0.2514, 0.812], ["O", 0.4141, 0.1109, 0.5731], ["Al", 0.6947, 0.7871, 0.5352], ["O", 0.9663, 0.6597, 0.774], ["Zr", 0.9472, 0.8993, 0.5537], ["O", 0.7506, 0.0704, 0.7716], ["Zr", 0.0828, 0.3714, 0.8991], ["Al", 0.4525, 0.9773, 0.5397], ["Zr", 0.3535, 0.5457, 0.7472], ["Zr", 0.6025, 0.7874, 0.7507], ["O", 0.686, 0.7365, 0.4824], ["O", 0.0189, 0.0057, 0.496], ["Al", 0.2676, 0.0292, 0.59], ["O", 0.8268, 0.0146, 0.9535], ["O", 0.4732, 0.6563, 0.8685], ["O", 0.2656, 0.9852, 0.7311], ["O", 0.4298, 0.4922, 0.9215], ["Al", 0.4771, 0.2559, 0.5962], ["O", 0.7338, 0.5593, 0.9561], ["O", 0.6037, 0.7123, 0.6895], ["O", 0.7737, 0.9423, 0.5343], ["O", 0.3683, 0.3683, 0.4593], ["O", 0.6317, 0.1218, 0.9873], ["Al", 0.2928, 0.6364, 0.6529], ["O", 0.3342, 0.6738, 0.7041]]}, "structure_after_r2scan": {"lattice_angstrom": [[10.88, 0.0, 0.0], [0.0, 10.88, 0.0], [0.0, 0.0, 30.944]], "sites_fractional": [["Si", 0.9749, 0.9696, 0.4425], ["Si", 0.2628, 0.2673, 0.4419], ["Si", 0.0223, 0.5281, 0.4366], ["Si", 0.2286, 0.731, 0.4327], ["Si", 0.5227, 0.0263, 0.4389], ["Si", 0.7219, 0.2396, 0.4397], ["Si", 0.475, 0.469, 0.4441], ["Si", 0.7599, 0.7724, 0.4378], ["Si", 0.1272, 0.3779, 0.3965], ["Si", 0.372, 0.1275, 0.3977], ["Si", 0.119, 0.8773, 0.3944], ["Si", 0.3797, 0.6194, 0.3975], ["Si", 0.6172, 0.3754, 0.3951], ["Si", 0.8767, 0.1293, 0.4014], ["Si", 0.6244, 0.8824, 0.3946], ["Si", 0.8701, 0.627, 0.396], ["Si", 0.001, 0.2498, 0.3536], ["Si", 0.2498, 0.0017, 0.3524], ["Si", 0.9954, 0.7498, 0.3507], ["Si", 0.2531, 0.4989, 0.3515], ["Si", 0.4959, 0.2482, 0.3511], ["Si", 0.7542, 0.0056, 0.3523], ["Si", 0.5011, 0.7495, 0.3527], ["Si", 0.7478, 0.4998, 0.3522], ["Si", 0.125, 0.125, 0.3076], ["Si", 0.375, 0.375, 0.3076], ["Si", 0.125, 0.625, 0.3076], ["Si", 0.375, 0.875, 0.3076], ["Si", 0.625, 0.125, 0.3076], ["Si", 0.875, 0.375, 0.3076], ["Si", 0.625, 0.625, 0.3076], ["Si", 0.875, 0.875, 0.3076], ["Si", 0.0, 0.0, 0.2637], ["Si", 0.25, 0.25, 0.2637], ["Si", 0.0, 0.5, 0.2637], ["Si", 0.25, 0.75, 0.2637], ["Si", 0.5, 0.0, 0.2637], ["Si", 0.75, 0.25, 0.2637], ["Si", 0.5, 0.5, 0.2637], ["Si", 0.75, 0.75, 0.2637], ["Si", 0.125, 0.375, 0.2197], ["Si", 0.375, 0.125, 0.2197], ["Si", 0.125, 0.875, 0.2197], ["Si", 0.375, 0.625, 0.2197], ["Si", 0.625, 0.375, 0.2197], ["Si", 0.875, 0.125, 0.2197], ["Si", 0.625, 0.875, 0.2197], ["Si", 0.875, 0.625, 0.2197], ["Si", 0.0, 0.25, 0.1758], ["Si", 0.25, 0.0, 0.1758], ["Si", 0.0, 0.75, 0.1758], ["Si", 0.25, 0.5, 0.1758], ["Si", 0.5, 0.25, 0.1758], ["Si", 0.75, 0.0, 0.1758], ["Si", 0.5, 0.75, 0.1758], ["Si", 0.75, 0.5, 0.1758], ["Si", 0.125, 0.125, 0.1318], ["Si", 0.375, 0.375, 0.1318], ["Si", 0.125, 0.625, 0.1318], ["Si", 0.375, 0.875, 0.1318], ["Si", 0.625, 0.125, 0.1318], ["Si", 0.875, 0.375, 0.1318], ["Si", 0.625, 0.625, 0.1318], ["Si", 0.875, 0.875, 0.1318], ["Si", 0.0032, 0.9991, 0.0865], ["Si", 0.2506, 0.2473, 0.0869], ["Si", 0.9957, 0.5015, 0.0896], ["Si", 0.2518, 0.7467, 0.0868], ["Si", 0.5063, 0.9945, 0.0873], ["Si", 0.7496, 0.2531, 0.0876], ["Si", 0.4999, 0.498, 0.0869], ["Si", 0.7513, 0.7515, 0.0864], ["Si", 0.1125, 0.3711, 0.0466], ["Si", 0.3789, 0.1185, 0.0443], ["Si", 0.1309, 0.8757, 0.0416], ["Si", 0.3769, 0.6189, 0.0414], ["Si", 0.623, 0.3755, 0.0415], ["Si", 0.8776, 0.1288, 0.0442], ["Si", 0.6338, 0.8741, 0.0392], ["Si", 0.877, 0.6257, 0.0429], ["Si", 0.9693, 0.2767, 0.9985], ["Si", 0.2844, 0.9732, 0.9984], ["Si", 0.0259, 0.7279, 0.0003], ["Si", 0.2177, 0.5096, 0.0047], ["Si", 0.5246, 0.2179, 0.0012], ["Si", 0.744, 0.0279, 0.9978], ["Si", 0.4886, 0.7611, 0.998], ["Si", 0.7656, 0.4882, 0.9994], ["O", 0.5247, 0.1645, 0.826], ["O", 0.4048, 0.2117, 0.6508], ["O", 0.7404, 0.482, 0.6355], ["O", 0.01, 0.236, 0.9481], ["O", 0.1998, 0.2, 0.4832], ["O", 0.5395, 0.7061, 0.9536], ["O", 0.6758, 0.4897, 0.8784], ["O", 0.0364, 0.7127, 0.8497], ["O", 0.8555, 0.9913, 0.851], ["O", 0.626, 0.1295, 0.4523], ["O", 0.0251, 0.2107, 0.8665], ["Zr", 0.018, 0.1195, 0.6341], ["Zr", 0.9983, 0.4174, 0.6373], ["O", 0.3662, 0.377, 0.5936], ["O", 0.5036, 0.4161, 0.745], ["Zr", 0.5576, 0.7738, 0.6261], ["O", 0.2027, 0.9965, 0.6418], ["Al", 0.8247, 0.1269, 0.8194], ["O", 0.7497, 0.7124, 0.6297], ["Zr", 0.4525, 0.5305, 0.562], ["O", 0.9647, 0.5131, 0.9078], ["O", 0.7554, 0.519, 0.7265], ["O", 0.709, 0.3311, 0.7879], ["O", 0.2311, 0.7882, 0.7929], ["O", 0.8869, 0.057, 0.5889], ["Zr", 0.6321, 0.3313, 0.8448], ["O", 0.9655, 0.4769, 0.4804], ["Al", 0.9173, 0.5554, 0.7284], ["O", 0.5239, 0.8974, 0.8034], ["O", 0.0919, 0.771, 0.5428], ["O", 0.1921, 0.7339, 0.6259], ["O", 0.6134, 0.6512, 0.5661], ["Al", 0.227, 0.9544, 0.9005], ["Al", 0.8099, 0.5621, 0.9028], ["O", 0.2623, 0.2873, 0.8953], ["O", 0.4322, 0.6269, 0.6201], ["O", 0.4603, 0.1634, 0.7314], ["O", 0.742, 0.315, 0.4848], ["O", 0.2552, 0.7928, 0.8913], ["O", 0.5745, 0.8875, 0.5646], ["Zr", 0.342, 0.1977, 0.8441], ["Al", 0.3749, 0.5192, 0.8656], ["O", 0.0537, 0.44, 0.5639], ["O", 0.5605, 0.3694, 0.5587], ["O", 0.8748, 0.6874, 0.6949], ["O", 0.2263, 0.4183, 0.9621], ["O", 0.1912, 0.5045, 0.6324], ["O", 0.2025, 0.5323, 0.8823], ["O", 0.78, 0.7829, 0.7796], ["Al", 0.1201, 0.851, 0.6543], ["O", 0.3178, 0.5819, 0.8152], ["Al", 0.1601, 0.8801, 0.7539], ["Al", 0.9299, 0.7924, 0.7382], ["O", 0.6377, 0.3108, 0.69], ["O", 0.9822, 0.0964, 0.6939], ["O", 0.7993, 0.7071, 0.8774], ["Al", 0.5624, 0.5896, 0.916], ["O", 0.1262, 0.0741, 0.567], ["O", 0.4405, 0.9044, 0.6418], ["Al", 0.2748, 0.3546, 0.6408], ["O", 0.9845, 0.4435, 0.6983], ["Zr", 0.1272, 0.5749, 0.809], ["Al", 0.723, 0.3175, 0.6407], ["Zr", 0.8792, 0.8089, 0.8353], ["O", 0.3175, 0.0222, 0.8604], ["O", 0.2871, 0.7979, 0.4745], ["Zr", 0.1098, 0.6872, 0.9084], ["Al", 0.4661, 0.3027, 0.7006], ["Al", 0.3548, 0.357, 0.9365], ["O", 0.0861, 0.8132, 0.7079], ["O", 0.9908, 0.7655, 0.9507], ["O", 0.8755, 0.8612, 0.4543], ["O", 0.8422, 0.7367, 0.554], ["O", 0.4851, 0.6792, 0.7746], ["Al", 0.0819, 0.1458, 0.516], ["Al", 0.7348, 0.6056, 0.6757], ["Zr", 0.5647, 0.0635, 0.774], ["Al", 0.909, 0.0401, 0.7416], ["O", 0.8645, 0.38, 0.9866], ["O", 0.8796, 0.27, 0.6344], ["Al", 0.6664, 0.416, 0.5182], ["O", 0.4594, 0.2575, 0.9565], ["O", 0.9607, 0.2389, 0.5258], ["Zr", 0.1107, 0.6069, 0.5777], ["Al", 0.8362, 0.839, 0.6571], ["O", 0.6362, 0.2056, 0.6093], ["Al", 0.7956, 0.5998, 0.587], ["O", 0.4773, 0.9789, 0.4858], ["O", 0.132, 0.2714, 0.6372], ["O", 0.384, 0.865, 0.9875], ["O", 0.1269, 0.6309, 0.4509], ["O", 0.95, 0.1653, 0.7839], ["O", 0.5388, 0.9419, 0.7217], ["Al", 0.6616, 0.3954, 0.7399], ["Zr", 0.3893, 0.7749, 0.8275], ["O", 0.3159, 0.896, 0.556], ["Zr", 0.9375, 0.0772, 0.9071], ["O", 0.0579, 0.4076, 0.828], ["O", 0.2919, 0.6228, 0.545], ["O", 0.7653, 0.2126, 0.8628], ["O", 0.7081, 0.9315, 0.636], ["Al", 0.2487, 0.7752, 0.5266], ["O", 0.5398, 0.5032, 0.4925], ["O", 0.4436, 0.3772, 0.8456], ["O", 0.2439, 0.0215, 0.9515], ["O", 0.1821, 0.5067, 0.7543], ["O", 0.3465, 0.4103, 0.6882], ["O", 0.0645, 0.9604, 0.8967], ["Zr", 0.7082, 0.0389, 0.5865], ["Al", 0.9364, 0.3933, 0.5259], ["Zr", 0.3888, 0.0252, 0.6885], ["O", 0.1352, 0.6248, 0.9832], ["O", 0.8427, 0.9095, 0.7095], ["O", 0.9993, 0.916, 0.7727], ["O", 0.9517, 0.5894, 0.6132], ["O", 0.9764, 0.8786, 0.6274], ["O", 0.7981, 0.4709, 0.5479], ["O", 0.2178, 0.2182, 0.8006], ["Al", 0.0646, 0.2491, 0.8115], ["O", 0.4116, 0.1034, 0.5717], ["Al", 0.6925, 0.7859, 0.5333], ["O", 0.9772, 0.6484, 0.7694], ["Zr", 0.946, 0.8991, 0.5508], ["O", 0.7501, 0.0645, 0.7717], ["Zr", 0.0839, 0.3684, 0.8987], ["Al", 0.4519, 0.9689, 0.5389], ["Zr", 0.3587, 0.5432, 0.7456], ["Zr", 0.6084, 0.7869, 0.7504], ["O", 0.6832, 0.7349, 0.4806], ["O", 0.0196, 0.0011, 0.4939], ["Al", 0.2657, 0.0212, 0.5886], ["O", 0.8251, 0.0119, 0.9533], ["O", 0.4769, 0.6551, 0.8685], ["O", 0.268, 0.9782, 0.7304], ["O", 0.4358, 0.4863, 0.9201], ["Al", 0.4756, 0.2494, 0.5939], ["O", 0.7229, 0.5496, 0.9526], ["O", 0.6058, 0.7025, 0.69], ["O", 0.771, 0.9422, 0.5328], ["O", 0.3672, 0.3694, 0.4587], ["O", 0.6325, 0.123, 0.9857], ["Al", 0.2914, 0.6275, 0.6511], ["O", 0.3316, 0.6689, 0.7021]]}, "definitions": "The barrier for holes is the channel's valence edge less the insulator's, and that for electrons is the insulator's conduction edge less the channel's. By our own rule, the glass's valence edge passes over one filled level for every 20 anions, which in oxides usually puts it 0.2 to 0.7 eV under the highest, and with nitrogen can put it further. Its conduction edge passes over up to as many empty levels that are spread over fewer than ten atoms.", "run_times": ["r²SCAN and HSE06 on the channel's crystal in our DFT code (8 atoms): 26 s on 16 vCPUs (Intel Xeon).", "melt, quench and vibrations of the glass with PET-MAD, 6 runs (108 atoms): 985 to 3,198 s each on 4 vCPUs (AMD EPYC, Intel Xeon).", "r²SCAN relaxation of the glass in our DFT code, 6 runs (108 atoms): 69 to 282 s each on 16 vCPUs (AMD EPYC, Intel Xeon).", "levels of the glass in our DFT code, once with HSE06 and twice with dielectric-dependent PBE0, 6 runs (108 atoms): 236 to 320 s each on 16 vCPUs (AMD EPYC).", "melt and quench of the insulator on the channel with PET-MAD, 10 runs (231 atoms): 804 to 1,503 s each on 16 vCPUs (AMD EPYC, Intel Xeon).", "r²SCAN relaxation of the stack in our DFT code, 10 runs (231 atoms): 102 to 413 s each on 16 vCPUs (AMD EPYC, Intel Xeon)."]}